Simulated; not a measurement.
{"formula": "Ca3SnS4", "space_group": "P4/mmm", "property": "band gap under pressure", "method": {"name": "r²SCAN, from cells of slightly less and more volume with the shape and atoms relaxed, at 0 K", "program": "dft", "known_error": "In our tests of r²SCAN on nine mostly stiff crystals without moments, the gap's dE/d ln V was on average 1.0 eV from the measured one and its dE/dP 7 meV per GPa, though a soft crystal's error per GPa can be many times that."}, "notes": ["The slopes leave out spin–orbit coupling, which can change them."], "structure": {"cell": {"a": 4.05, "c": 11.494}, "sites": [["Ca", "1a", 0, 0, 0], ["Ca", "2h", 0.5, 0.5, 0.2491], ["Sn", "1b", 0, 0, 0.5], ["S", "1c", 0.5, 0.5, 0], ["S", "1d", 0.5, 0.5, 0.5], ["S", "2g", 0, 0, 0.2468]], "relaxed_in": "r²SCAN", "starting_structure": "a calculated one from the Alexandria database"}, "values": {"gap_slope_with_pressure_meV_per_GPa": -58.2, "gap_slope_with_log_volume_eV": 3.52, "least_direct_gap_slope_with_log_volume_eV": 3.49, "hydrostatic_bulk_modulus_GPa": 60.6}, "ground_state": {"method": "r²SCAN", "program": "dft", "energy_above_hull_meV_per_atom": 34, "band_gap_eV": 0.55, "band_gap_with_spin_orbit_eV": 0.5, "magnetic_order": "none"}, "notes_on_the_results": {"notes": ["With 2% less and more volume (steps of 0.02 in ln V), and the shape and atoms relaxed, the pressure changes by +1.26 and −1.16 GPa, which is a bulk modulus of 60.6 GPa. Each 1% of volume changes a by 0.33% and c by 0.34%.", "The r²SCAN gap changes by −72 meV when squeezed and by +69 meV when stretched, so dE/d ln V is 3.52 eV and dE/dP is −58.2 meV per GPa.", "The least direct gap changes by −71 meV when squeezed and by +69 meV when stretched, so its dE/d ln V is 3.49 eV and its dE/dP is −57.6 meV per GPa.", "The remaining notes are on the crystal's structure and ground state.", "At its size, the gap in r²SCAN is typically 20 to 40% too narrow, by our tests, and can be under half the real one."]}, "run_times": {"this_property": ["r²SCAN relaxation in a fixed cell, 5 runs (8 atoms, 196 k-points): from 8 s (1 step) to 12 s (3 steps) on 4 vCPUs (AMD EPYC), summing to 49 s.", "r²SCAN single point with band energies, 3 runs (8 atoms, 50 k-points): from 9 s to 10 s (both of those: bands at 31 k-points) on 4 vCPUs (AMD EPYC), summing to 28 s.", "Together these used 5.1 vCPU-minutes."]}}